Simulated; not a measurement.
{"formula": "BaC2S2O6F6", "space_group": "C2/c", "property": "orbital make-up of the electronic states", "method": {"name": "r²SCAN+rVV10, with Löwdin's projections of the states", "program": "our DFT code", "known_error": "In our tests on 61 crystals, our DFT code and VASP agreed within 0.05 eV on a centre and 1 point on a share nine times in ten, but another choice of orbitals often changes a share by 10 to 60% of itself, and typically moves a centre by 0.1 eV, or by 0.3 for an early metal's d and 0.7 for a metal's p."}, "notes": ["Our DFT code projects the states on free atoms' orbitals, made orthogonal by Löwdin's method, and our own script averages over energy, so counts and shares are approximate.", "A shell's centre is the mean energy of the middle 80% of its filled states, over all its element's atoms, and its marks are the means around their 10% and 90% points. Its count includes its share of the bonds, so a formally empty shell has one too.", "Energies are from the valence-band top, and states are counted down to −12 eV, or −17 for Ba 5p. A shell may have gaps between its marks, so its centre is a mean and needn't be a level. Weight in a distant band can pull a mark far out, and the centre too.", "The shares of the highest filled and the lowest empty state are means over any states that are degenerate with them. Those within 0.3 eV can differ, since a flatter band nearby can outweigh that state.", "The rest of the states lies in shells that aren't named, such as most elements' outer s, or in no orbital, as between the atoms. Most metals' empty p shells aren't projected on, so their neighbours' counts and shares take in part of that weight.", "The empty d shell of Ba is projected on for the shares, and not for the counts.", "The d shell of Ba is wide enough to take in part of the neighbours' states, so its weight in the filled states can be too high.", "These states are calculated without spin–orbit coupling, which would split Ba 5p.", "The remaining notes are on the crystal's structure and ground state.", "The gap in r²SCAN+rVV10 is typically 20 to 30% too narrow, by our tests."], "caution": "Some of these results are doubtful; see the notes after them.", "structure": {"cell": {"a": 21.574, "b": 4.755, "c": 9.532, "beta": 108.65}, "sites": [["Ba", "4e", 0, 0.0568, 0.25], ["C", "8f", 0.1706, 0.3321, 0.5618], ["S", "8f", 0.0896, 0.4883, 0.5377], ["O", "8f", 0.05, 0.2455, 0.5509], ["O", "8f", 0.0695, 0.4091, 0.885], ["O", "8f", 0.0992, 0.3003, 0.1509], ["F", "8f", 0.1622, 0.1147, 0.4681], ["F", "8f", 0.1976, 0.2405, 0.6994], ["F", "8f", 0.2098, 0.4807, 0.0301]], "relaxed_in": "r²SCAN+rVV10", "starting_structure": "a measured one from the Crystallography Open Database"}, "values": {"filled_shells": {"Ba 5p": {"electrons_per_atom": 6.0, "centre_eV": -9.9, "lower_mark_eV": -10.2, "upper_mark_eV": -8.1}, "C 2p": {"electrons_per_atom": 1.6, "centre_eV": -7.62, "lower_mark_eV": -10.2, "upper_mark_eV": -1.3}, "S 3p": {"electrons_per_atom": 1.6, "centre_eV": -6.05, "lower_mark_eV": -11.0, "upper_mark_eV": -3.6}, "O 2p": {"electrons_per_atom": 4.9, "centre_eV": -2.46, "lower_mark_eV": -6.1, "upper_mark_eV": -0.3}, "F 2p": {"electrons_per_atom": 5.3, "centre_eV": -4.88, "lower_mark_eV": -8.6, "upper_mark_eV": -2.8}}, "shares_within_0.3_eV_of_the_valence_band_top_percent": {"O 2p": 95, "F 2p": 1, "Ba 5d": 1, "C 2p": 1, "the rest": 2}, "shares_within_0.3_eV_of_the_conduction_band_bottom_percent": {"Ba 5d": 55, "S 3p": 10, "O 2p": 6, "C 2p": 5, "F 2p": 3, "the rest": 22}, "shares_of_the_highest_filled_state_percent": {"O 2p": 98, "Ba 5d": 1, "the rest": 1}, "shares_of_the_lowest_empty_state_percent": {"Ba 5d": 44, "S 3p": 11, "O 2p": 6, "C 2p": 4, "F 2p": 2, "the rest": 33}}, "ground_state": {"method": "r²SCAN+rVV10", "program": "our DFT code", "energy_above_hull_meV_per_atom": 118, "magnetic_order": "none"}, "notes_on_the_results": {"notes": ["What a shell has below the lowest energy that is counted, as in the 2s bands of N, O and F, is left out, so its count can be short. That limit may run through a band here, so the marks and centres of C 2p and S 3p may depend on it.", "The highest energy at which Ba 5p holds most of the states is −9.83 eV, and the next band begins 0.30 eV above that.", "The remaining notes are on the crystal's structure and ground state.", "The crystal's relaxation moved far from the starting structure.", "Its volume ends 9% smaller than in the measured structure from which it began. The calculation leaves out thermal and zero-point expansion."]}, "run_times": {"this_property": ["Our DFT code, r²SCAN+rVV10 single point with density of states, 2 runs (34 atoms, 108 k-points, 864-point k-mesh for the density of states): 90 s to 1.7 min each on 16 vCPUs (AMD EPYC).", "Of these, the runs added for the analysis of the shells (methods run: r²SCAN+rVV10) used 28 vCPU-minutes.", "Of these, the runs added for the analysis of the band edges (methods run: r²SCAN+rVV10) used 24 vCPU-minutes.", "A calculation may also rest on runs that weren't added for it."]}}